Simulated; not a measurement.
{"formula": "HfZrRhZn", "space_group": "P4mm", "property": "plasma frequency and Fermi velocity", "method": {"name": "r²SCAN", "program": "The DFT code and BoltzTraP2 26.3.1", "known_error": "In our tests on 28 metals, its plasma frequencies missed the measured ones by 13% in the median and were mostly too high, most of all in the magnets Fe and FeSn, at 1.7 and 2.6 times the measured."}, "notes": ["BoltzTraP2 interpolated the bands from 660 irreducible k-points. The sums over the Fermi surface are at 300 K, without spin–orbit coupling. The plasma frequency is Drude's, unscreened. All electrons are taken to have one mean free path λ, which isn't calculated. Correlations that make electrons heavier are left out."], "structure": {"cell": {"a": 3.312, "c": 6.476}, "sites": [["Hf", "1a", 0, 0, 0], ["Zr", "1a", 0, 0, 0.4896], ["Rh", "1b", 0.5, 0.5, 0.2298], ["Zn", "1b", 0.5, 0.5, 0.7502]], "relaxed_in": "r²SCAN", "starting_structure": "a calculated one from the Alexandria database"}, "values": {"plasma_frequency_eV": 4.06, "rms_fermi_velocity_1e5_m_per_s": 4.46, "resistivity_times_mean_free_path_1e-16_ohm_m2": 14.0, "lowest_plasma_frequency_eV": 3.58, "highest_plasma_frequency_eV": 4.28, "resistivity_times_mean_free_path_along_best_axis_1e-16_ohm_m2": 13.2, "resistivity_times_mean_free_path_along_worst_axis_1e-16_ohm_m2": 15.9}, "ground_state": {"method": "r²SCAN", "program": "dft", "energy_above_hull_meV_per_atom": 81, "magnetic_order": "none"}, "notes_on_the_results": {"notes": ["The plasma frequency is 4.28 eV in the ab plane and 3.58 along c, with a root mean square of 4.06. On their own k-mesh, these sums have 0.56 states per eV and atom at the Fermi level.", "The resistivity times λ is 13.2 × 10⁻¹⁶ Ω m² in the ab plane and 15.9 along c, with a harmonic mean of 14.0."]}, "run_times": {"this_property": ["r²SCAN single point with band energies, 5 runs (4 atoms, 576 k-points): from 12 s (bands at 108 k-points) to 28 s (bands at 660 k-points) on 4 vCPUs (AMD EPYC), summing to 92 s.", "BoltzTraP2, band interpolation and Boltzmann transport, 3 runs (4 atoms, 3 bands): from 4 s (108 irreducible k-points) to 6 s (660 irreducible k-points) on 4 vCPUs (Intel Xeon), summing to 14 s.", "Together these used 7.1 vCPU-minutes."]}}